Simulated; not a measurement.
{"material": "amorphous Ge₄₁S₃₀Te₂₄Se₅", "family": "selector and phase-change alloys", "design": {"base": "Ge", "second": "Se", "second_percent": 5, "third": "S", "third_percent": 30, "fourth": "Te", "fourth_percent": 24}, "nominal_atomic_percent": {"Ge": 41.0, "S": 30.0, "Se": 5.0, "Te": 24.0}, "method": "One cell of this glass, which learned potentials quenched from the melt and DFT then relaxed. One cell's values scatter about the glass's. The melts were cooled under a load, which was chosen to bring six trial glasses near their measured densities. So fast a quench leaves more disorder than a real glass has, and the composition may really crystallise or unmix. VASP then calculated the cells in r²SCAN+rVV10 at one k-point, without spin. A cell counts as relaxed if no force is over 0.15 eV/Å. A learned potential proposes how the ions follow a strain or a field, and directions in which it slides are pinned. That can leave one cell's modulus a fifth too high. The moduli are Voigt's averages, an upper bound. Neighbours are counted within 0.4 Å of the sum of their covalent radii but not across four-membered rings, and their means are over the atoms. The mean bond length averages each kind of bond's median. The formation energy is from the elements' crystals and molecules, whose runs had their own cutoff and k-meshes, with no correction. The electrons' responses are plain r²SCAN's. The spectrum is of independent electrons on a finer mesh, with the empty bands raised by HSE06's shift. Tauc's line is fitted where α is 100,000 to 400,000 per cm. The index is at 1550 nm, from that spectrum alone. The index leaves out the defects' absorption, below the Tauc gap or under 0.25 eV in r²SCAN. A nearly gapless cell's index can be a fifth from the others'.", "check_against_measurements": {"summary": "Against measurements on chalcogenide films and glasses, this method's mean error, and its root-mean-square error in a change, were: density 3% low and 4% (32 cases, and 1 with no value); Young's modulus 14% low and 20% (32 cases); index 7% high and 11% (18 cases); dielectric constant κ 4% high and 24% (8 cases, and 2 with no value); Tauc gap 22% low and 29% (27 cases). Over amorphous materials of all sorts, they were 1% high and 2% for 50 bond lengths, and 1% high and 13% for 53 coordination numbers. Between like materials the Tauc gap did no better than predicting no change. There were too few cases to judge dielectric constant κ. No formation energy or thermal conductivity was compared.", "properties": {"density": {"bar": "met", "least_change_taken_as_resolved": "10%"}, "Young's modulus": {"bar": "missed, with an error in a change of 20%, against a bar of 13% and 44% for predicting no change", "least_change_taken_as_resolved": "22%"}, "refractive index": {"bar": "missed, with an error in a change of 11%, against a bar of 3.5% and 22% for predicting no change", "least_change_taken_as_resolved": "13%"}, "mean bond length": {"bar": "missed, with an error in a change of 2.7% among films, against a bar of 2% and 22% for predicting no change", "least_change_taken_as_resolved": "4%"}, "mean coordination number": {"bar": "missed, with an error in a change of 13% (15% among films), against a bar of 10% and 69% for predicting no change", "least_change_taken_as_resolved": "17%"}}, "failed": {"Tauc gap, between like materials": "an error in a change of 29%, against a bar of 9% and 24% for predicting no change"}}, "atoms_in_the_cell": {"Ge": 41, "S": 30, "Se": 5, "Te": 24}, "density_g_per_cm3": 4.303, "youngs_modulus_gpa": 23.904, "mean_coordination": 2.8, "mean_bond_length_angstrom": 2.447, "formation_energy_ev_per_atom": -0.109, "static_dielectric_constant": 14.945, "refractive_index": 3.288, "tauc_gap_ev": 0.843, "bulk_modulus_gpa": 17.29, "shear_modulus_gpa": 9.414, "electronic_dielectric_constant": 9.211, "hse06_gap_between_levels_at_gamma_ev": 0.944, "failures": [], "structure_from_the_learned_potential": {"cubic_cell_side_angstrom": 14.2, "positions_angstrom": {"Ge": [[3.199, 6.258, 4.898], [9.338, 4.412, 10.713], [12.916, 5.664, 1.535], [1.126, 13.403, 3.614], [1.136, 14.049, 14.13], [2.094, 3.233, 11.277], [2.955, 2.758, 4.993], [7.008, 10.494, 1.541], [5.99, 9.583, 10.305], [3.569, 10.532, 14.013], [3.801, 6.37, 12.665], [8.489, 11.028, 6.364], [6.02, 12.968, 11.544], [5.468, 9.419, 12.759], [14.069, 5.974, 4.803], [4.54, 8.094, 2.541], [6.651, 1.969, 5.986], [10.054, 10.275, 3.358], [6.617, 3.82, 0.906], [12.731, 11.961, 1.353], [2.33, 11.351, 10.714], [1.64, 4.118, 0.196], [10.9, 4.507, 0.489], [10.961, 12.265, 11.944], [1.107, 7.801, 7.304], [12.079, 9.518, 0.717], [2.624, 8.871, 10.145], [9.756, 0.999, 0.967], [9.234, 3.991, 7.105], [12.77, 2.995, 10.246], [4.017, 10.51, 3.223], [9.099, 3.147, 3.626], [4.458, 13.497, 5.997], [8.818, 8.5, 13.007], [0.891, 2.085, 7.77], [13.255, 13.002, 11.397], [7.17, 2.074, 12.18], [13.555, 13.083, 8.956], [14.127, 10.676, 5.498], [12.454, 11.417, 7.384], [9.473, 10.535, 8.709]], "S": [[7.031, 4.205, 12.852], [0.74, 7.872, 9.501], [0.577, 12.977, 5.706], [8.342, 1.986, 7.457], [6.981, 3.402, 4.239], [13.9, 0.673, 12.403], [8.963, 4.547, 1.787], [6.835, 8.463, 2.276], [5.875, 7.202, 13.029], [4.959, 7.513, 4.768], [3.691, 12.263, 12.337], [2.543, 8.234, 12.322], [12.27, 6.358, 3.53], [8.326, 11.704, 2.855], [3.744, 4.919, 11.029], [0.246, 4.101, 1.953], [7.476, 10.516, 13.476], [3.705, 4.384, 3.702], [1.472, 7.141, 3.788], [13.32, 7.075, 6.595], [3.232, 5.693, 0.519], [1.805, 9.777, 6.681], [10.233, 8.688, 1.772], [5.092, 11.735, 1.472], [9.705, 9.294, 5.279], [11.795, 11.69, 3.431], [2.55, 6.031, 7.028], [9.808, 1.075, 3.207], [6.637, 14.087, 5.321], [11.624, 9.91, 8.865]], "Se": [[11.488, 2.282, 14.196], [0.368, 4.575, 12.5], [0.582, 4.065, 9.188], [4.863, 11.178, 5.282], [10.601, 4.068, 5.179]], "Te": [[5.26, 1.23, 10.732], [1.984, 13.228, 8.938], [0.286, 10.91, 12.276], [9.491, 1.845, 11.012], [4.413, 2.706, 7.177], [11.208, 9.644, 12.355], [0.367, 3.248, 5.315], [6.92, 5.036, 9.848], [7.534, 5.907, 7.308], [8.39, 8.54, 10.227], [1.514, 11.1, 2.498], [10.672, 5.838, 12.464], [13.742, 7.566, 0.048], [5.688, 11.859, 9.124], [4.638, 7.955, 8.85], [12.549, 1.183, 8.137], [9.057, 12.683, 10.29], [10.211, 12.694, 0.226], [3.466, 0.501, 3.634], [7.149, 1.08, 0.472], [13.747, 0.589, 2.138], [11.09, 4.844, 8.806], [2.948, 1.94, 14.173], [10.462, 12.87, 6.516]]}}, "structure_relaxed_by_dft": {"cubic_cell_side_angstrom": 14.186, "positions_angstrom": {"Ge": [[3.176, 6.404, 4.994], [9.351, 4.424, 10.593], [12.901, 5.674, 1.533], [1.02, 13.531, 3.621], [1.081, 14.132, 14.175], [2.239, 3.06, 11.459], [2.895, 2.939, 5.072], [7.07, 10.467, 1.557], [6.105, 9.503, 10.356], [3.676, 10.467, 14.024], [3.83, 6.383, 12.664], [8.416, 10.814, 6.389], [5.923, 12.896, 11.603], [5.602, 9.387, 12.794], [14.016, 6.059, 4.798], [4.482, 8.207, 2.606], [6.655, 2.062, 5.904], [10.076, 10.19, 3.404], [6.518, 3.774, 0.743], [12.789, 11.904, 1.419], [2.321, 11.361, 10.702], [1.701, 4.159, 0.322], [10.924, 4.505, 0.428], [10.962, 12.28, 11.959], [1.017, 7.773, 7.426], [12.147, 9.467, 0.766], [2.605, 8.858, 10.173], [9.689, 0.987, 0.831], [9.278, 4.129, 6.941], [12.89, 2.597, 10.616], [4.04, 10.671, 3.214], [9.05, 3.183, 3.472], [4.396, 13.677, 6.119], [8.964, 8.371, 13.072], [0.802, 1.869, 7.818], [13.227, 12.973, 11.275], [7.106, 2.022, 12.051], [13.486, 12.917, 8.812], [14.126, 10.547, 5.39], [12.393, 11.265, 7.212], [9.498, 10.42, 8.724]], "S": [[6.935, 4.155, 12.69], [0.763, 7.693, 9.642], [0.416, 12.909, 5.641], [8.389, 2.11, 7.31], [6.94, 3.456, 4.106], [13.986, 0.744, 12.09], [8.913, 4.543, 1.621], [6.801, 8.435, 2.27], [5.936, 7.142, 13.01], [4.905, 7.709, 4.876], [3.652, 12.253, 12.375], [2.583, 8.271, 12.386], [12.271, 6.56, 3.48], [8.373, 11.643, 2.919], [3.702, 4.912, 11.062], [0.339, 4.265, 2.105], [7.594, 10.427, 13.489], [3.626, 4.552, 3.737], [1.446, 7.319, 3.909], [13.223, 7.089, 6.625], [3.27, 5.759, 0.555], [1.679, 9.793, 6.942], [10.241, 8.652, 1.756], [5.236, 11.789, 1.441], [9.715, 9.126, 5.285], [11.813, 11.619, 3.477], [2.498, 6.037, 7.093], [9.763, 1.097, 3.065], [6.56, 14.152, 5.3], [11.663, 9.804, 8.802]], "Se": [[11.426, 2.26, 14.019], [0.368, 4.4, 12.624], [0.662, 3.697, 9.407], [4.625, 11.333, 5.364], [10.627, 4.019, 4.991]], "Te": [[5.131, 1.138, 10.687], [1.961, 13.215, 8.877], [0.334, 10.989, 12.349], [9.392, 1.809, 10.823], [4.475, 2.905, 7.177], [11.286, 9.671, 12.378], [0.3, 3.31, 5.429], [6.927, 5.054, 9.599], [7.574, 6.059, 7.132], [8.513, 8.401, 10.289], [1.677, 11.48, 2.153], [10.838, 5.816, 12.334], [13.625, 7.453, 14.012], [5.705, 11.77, 9.17], [4.664, 7.88, 8.962], [12.422, 1.098, 8.267], [9.053, 12.587, 10.293], [10.224, 12.678, 0.253], [3.348, 0.66, 3.79], [7.076, 1.006, 0.347], [13.617, 0.733, 2.124], [11.113, 4.73, 8.679], [3.032, 1.962, 0.185], [10.316, 12.724, 6.478]]}}, "run_times": ["melt and quench on a learned NEP in LAMMPS, and an anneal on PET-MAD-S 1.6, 6 runs (100 atoms): 1,026 to 1,869 s each on 4 vCPUs (AMD EPYC).", "r²SCAN+rVV10 relaxation in VASP, 6 runs (100 atoms): 342 to 1,278 s each on 16 vCPUs (AMD EPYC, Intel Xeon).", "r²SCAN response to a field in VASP, 4 runs (100 atoms): 1,007 to 3,264 s each on 16 vCPUs (AMD EPYC, Intel Xeon).", "r²SCAN+rVV10 force constants in VASP, 4 runs (100 atoms): 396 to 720 s each on 16 vCPUs (AMD EPYC, Intel Xeon).", "r²SCAN+rVV10 elastic constants in VASP, 6 runs (100 atoms): 601 to 1,367 s each on 16 vCPUs (AMD EPYC, Intel Xeon).", "HSE06 levels in VASP, 4 runs (100 atoms): 120 to 272 s each on 16 vCPUs (AMD EPYC, Intel Xeon).", "r²SCAN optical spectrum in VASP, 4 runs (100 atoms): 350 to 731 s each on 16 vCPUs (AMD EPYC, Intel Xeon)."]}